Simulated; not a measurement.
{"formula": "CrRu3", "space_group": "P6_3/mmc", "property": "magnetocrystalline anisotropy and orbital moments", "method": {"name": "r²SCAN with spin–orbit coupling, in the projected form, by second variation, summed by tetrahedra", "program": "dft", "known_error": "On 20 ferromagnetic metals in our tests, given their measured structures and orders, it had the measured easy direction for 16 and the anisotropy constant within a factor of two for 10, but another order can reverse its sign. r²SCAN has no unique form for spins that can tilt. On 60 random magnets with small cells, in the DFT code but with smearing, older PAW data and coarser k-meshes, the spin–orbit part in its multicollinear form, which we trust less, differed from the projected form's by a median of 21%, and had the other sign for 6. In the projected form, second variation came within 10% of self-consistent runs for 56 of the 58 of those that had both."}, "notes": ["The anisotropy is for 0 K, and includes the dipolar energy. We haven't tested the orbital moments against measurements.", "The remaining notes are on the crystal's structure and ground state.", "r²SCAN puts the magnetic metals Cr, Fe and Co too low in energy beside many of their compounds, so one that has been made can seem unstable, most of all where that element is among its competing phases.", "r²SCAN can give a metal moments that are too large, or that the real one lacks, and can choose the wrong order."], "structure": {"cell": {"a": 5.392, "c": 4.26}, "sites": [["Cr", "2c", "1/3", "2/3", 0.25], ["Ru", "6h", 0.8322, 0.6644, 0.25]], "relaxed_in": "r²SCAN", "starting_structure": "a calculated one, made by putting other elements into a structure from the Materials Project or the Crystallography Open Database and relaxing it with the learned potential PET-OMat"}, "values": {"anisotropy_constant_MJ_per_m3": -2.41, "anisotropy_energy_meV_per_magnetic_atom": -0.81, "easy_plane_at_right_angles_to": "c", "direction_is_clear_of_the_k_point_error": true, "spin_magnetisation_T": 0.17, "orbital_moments_μB": {"spins along c": {"Cr": -0.003, "Ru": 0.035}, "spins along a": {"Cr": 0.0, "Ru": 0.029}}}, "ground_state": {"method": "r²SCAN", "program": "dft", "energy_above_hull_meV_per_atom": 41, "magnetic_order": "ferrimagnetic"}, "notes_on_the_results": {"notes": ["Spin–orbit coupling is added to the collinear state by second variation. In r²SCAN the spin moments within atomic spheres are Cr 2.41, Ru −0.59 μB. The magnetic atoms are taken to be those of Cr.", "The spins lie in the plane at right angles to c. Along c they cost 0.81 meV per magnetic atom more, so K = −2.41 MJ/m³, to within about 0.08 from the k-points and how they are summed.", "In meV per magnetic atom, the energy along a less that along c is made of −0.81 from spin–orbit coupling in second variation with smearing, +0.01 from removing the smearing and +0.00 from the dipolar fields between the atoms (without a sample's shape). Half the change in each element's spin–orbit energy is Cr −0.05, Ru −0.76. That splits what two elements cause together equally between them, and would add up to the first part if second order were exact.", "Orbital moments are means over a site's atoms, projected on orthogonalised (Löwdin) atomic orbitals, in second variation, and positive where parallel to the atom's spin.", "The anisotropy field 2|K|/M would be 35.4 T, but no field, magnetic hardness or energy product is given as a value where μ₀M is under 0.2 T.", "The dipolar part is summed over the spin density of the run without spin–orbit coupling. It leaves out each atom's field on itself, taking an atom to be all the points that lie nearest to it.", "In its projected form, r²SCAN sees the spin density only along the direction that is being tested, so a tilt of the spins away from that direction has no exchange field.", "The finest k-mesh has 3,528 points. The directions' energies are summed on it by tetrahedra, which have no smearing but converge more slowly with the k-mesh. The density, the spin and orbital moments and the elements' shares have a Gaussian smearing of 0.1 eV. The PAW data and the cutoff, of 528 eV, are the defaults of the DFT code."]}, "run_times": {"this_property": ["r²SCAN single point (8 atoms, 441 k-points, spin-polarised): 12 s on 4 vCPUs (Intel Xeon).", "NumPy and SciPy, dipolar sum over the spin density: 3 s on 4 vCPUs (Intel Xeon).", "r²SCAN single point with force-theorem magnetic anisotropy, continued from the converged state (8 atoms, 441 k-points, 3,528-point k-mesh for the non-self-consistent bands, spin-polarised): 92 s on 4 vCPUs (Intel Xeon).", "Together these used 7.1 vCPU-minutes."]}}